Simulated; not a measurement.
{"formula": "CaFe2B6", "space_group": "Immm", "property": "magnetocrystalline anisotropy and orbital moments", "method": {"name": "r²SCAN with spin–orbit coupling, in the projected form, by second variation, summed by tetrahedra", "program": "dft", "known_error": "On 20 ferromagnetic metals in our tests, given their measured structures and orders, it had the measured easy direction for 16 and the anisotropy constant within a factor of two for 10, but another order can reverse its sign. r²SCAN has no unique form for spins that can tilt. On 60 random magnets with small cells, in the DFT code but with smearing, older PAW data and coarser k-meshes, the spin–orbit part in its multicollinear form, which we trust less, differed from the projected form's by a median of 21%, and had the other sign for 6. In the projected form, second variation came within 10% of self-consistent runs for 56 of the 58 of those that had both."}, "notes": ["The anisotropy is for 0 K, and includes the dipolar energy. We haven't tested the orbital moments against measurements.", "The remaining notes are on the crystal's structure and ground state.", "r²SCAN puts the magnetic metals Cr, Fe and Co too low in energy beside many of their compounds, so one that has been made can seem unstable, most of all where that element is among its competing phases.", "r²SCAN can give a metal moments that are too large, or that the real one lacks, and can choose the wrong order."], "caution": "The crystal's structure or ground state is in some doubt; see the notes after the results.", "structure": {"cell": {"a": 3.04, "b": 6.394, "c": 8.238}, "sites": [["Ca", "2a", 0, 0, 0], ["Fe", "4j", 0.5, 0, 0.342], ["B", "4h", 0, 0.1393, 0.5], ["B", "8l", 0, 0.2363, 0.3046]], "relaxed_in": "r²SCAN", "starting_structure": "a calculated one from the Open Quantum Materials Database"}, "values": {"anisotropy_constant_MJ_per_m3": 0.43, "anisotropy_energy_meV_per_magnetic_atom": 0.11, "easy_axis": "[0 −0.69 1]", "hard_axis": "[0 1 0.42]", "direction_is_clear_of_the_k_point_error": true, "orbital_moments_μB": {"spins along [0 −0.69 1]": {"Fe": 0.016}, "spins along a": {"Fe": 0.024}}}, "ground_state": {"method": "r²SCAN", "program": "dft", "energy_above_hull_meV_per_atom": 43, "magnetic_order": "antiferromagnetic"}, "notes_on_the_results": {"notes": ["In the calculated order, spins are parallel out to 3.04 Å, and opposed in half of the Fe–Fe pairs at 3.85 Å and in none at 4.00 Å. The real crystal's pattern can be another.", "Spin–orbit coupling is added to the collinear state by second variation. In r²SCAN the spin moments within atomic spheres are Fe ±1.44 μB.", "The easiest direction is [0 −0.69 1]. Spins along a cost 0.106 meV per magnetic atom more, and along [0 1 0.42], the hardest, 0.179. The barrier between the first two is K = 0.43 MJ/m³, to within about 0.01 from the k-points and how they are summed. The order has less symmetry than the crystal, and this is for the domain whose spins are reversed by the shortest step along [1 1 −1] and kept by that along [111].", "In meV per magnetic atom, the energy along a less that along [0 −0.69 1] is made of +0.120 from spin–orbit coupling in second variation with smearing, +0.006 from removing the smearing and −0.019 from the dipolar fields between the atoms (without a sample's shape). Half the change in each element's spin–orbit energy is Ca +0.000, Fe +0.118, B +0.000. That splits what two elements cause together equally between them, and would add up to the first part if second order were exact.", "Orbital moments are means over a site's atoms, projected on orthogonalised (Löwdin) atomic orbitals, in second variation, and positive where parallel to the atom's spin.", "The dipolar part is summed over the spin density of the run without spin–orbit coupling. It leaves out each atom's field on itself, taking an atom to be all the points that lie nearest to it. With touching spheres as the atoms, it would be −0.020 meV per magnetic atom, in place of −0.019.", "In its projected form, r²SCAN sees the spin density only along the direction that is being tested, so a tilt of the spins away from that direction has no exchange field.", "The finest k-mesh has 1,920 points. The directions' energies are summed on it by tetrahedra, which have no smearing but converge more slowly with the k-mesh. The density, the spin and orbital moments and the elements' shares have a Gaussian smearing of 0.1 eV. The PAW data and the cutoff, of 561 eV, are the defaults of the DFT code.", "The remaining notes are on the crystal's structure and ground state.", "In its magnetic order, a distortion strains the crystal by up to 0.3% and shifts atoms by up to 0.02 Å, which is averaged out in the structure that is given."]}, "run_times": {"this_property": ["r²SCAN single point (18 atoms, 240 k-points, spin-polarised): 41 s on 4 vCPUs (Intel Xeon).", "NumPy and SciPy, dipolar sum over the spin density: 12 s on 4 vCPUs (Intel Xeon).", "r²SCAN single point with force-theorem magnetic anisotropy, continued from the converged state (18 atoms, 240 k-points, 1,920-point k-mesh for the non-self-consistent bands, spin-polarised): 17 min on 4 vCPUs (Intel Xeon).", "Together these used 71 vCPU-minutes."]}}